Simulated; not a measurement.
{"property": "capture of carriers at a defect's level", "host": "4H-SiC", "formula": "SiC", "space_group": "P6_3mc", "defect": "an interstitial Rh", "symbol": "Rh_i", "level": "(+1/0)", "method": "Every value is calculated by DFT, and not measured, in our plane-wave PAW DFT code. Each is under its method's name: the screened hybrid HSE06; DD-r²SCAN, which is r²SCAN with a share of 1/ε∞ = 0.151 of unscreened exact exchange; the middle-range hybrid HISS; or plain r²SCAN, whose gap is too narrow. The cell has 160 sites, on r²SCAN's lattice, with a shifted 2×2×2 k-mesh and smooth cutoffs centred on 390 eV (HSE06 and HISS) and 450 eV (DD-r²SCAN and r²SCAN). Each charge's start came from a search of many sites, shapes and spins in r²SCAN and HSE06. HSE06 relaxed those starts. To find two states that a downhill path joins, one charge's structure is then given the other charge and relaxed. Each method relaxed both states at those spins, and followed each along the line through the minima, with closed shells kept unpolarised. Lower electronic states were searched for at both minima's structures, and not at the other points. The points take a looser SCF tolerance than the default, which moved a test's energy by under 0.2 meV. Where the carrier leaves its orbital on the defect, the difference of the two curves is extended as a straight line. Levels have Kumagai and Oba's correction (Phys. Rev. B 89, 195205), and count from that method's own band edges. The ions beyond the cell are added, as a second vibration that a point charge displaces, to the relaxation energies, Huang–Rhys factors, light, barriers and cross-sections. Cross-sections follow Alkauskas, Yan and Van de Walle (Phys. Rev. B 90, 075202), on each method's anharmonic curves. All take HSE06's electron–phonon coupling with the bands within 26 meV of the edge, uncorrected for the cell's charge, and a point charge's Sommerfeld factor at HSE06's harmonic mean mass. That analysis is by our own code. There is no spin–orbit coupling, dispersion term, vibrational entropy or narrowing of the gap by vibrations.", "lab_check": {"result": "This kind missed most of the marks that were set before it was compared with measurements. Only its levels passed. The figures are HSE06's, mostly for Si, Ge and GaN, and no gate oxide or silicon nitride was checked.", "levels": "Passed in HSE06 and DD-r²SCAN, and missed in the other two. 55 of 57 were found, and missed by 0.13 eV on average (10% of the gap), and by up to 0.67. DD-r²SCAN's missed by 0.13, HISS's by 0.18 and r²SCAN's by 0.28. Differences within a host missed by 0.14 eV, which is 90% of their mean size, though those over 0.2 eV had the right sign in 93% of pairs. The only three in oxides (Ga₂O₃ and ZnO) were all about 0.4 eV too shallow (34 to 71% of their depth). HSE06's gaps of GaN and AlN are 8% too narrow, and the other hybrids' 5 to 16% too wide. Oxides' gaps may be further off.", "relaxation_energies": "Missed. 20 were too large by 0.17 eV on average (53% of the measured mean), as an offset and not a factor, and the other hybrids' were larger still. In GaN about 0.07 eV of that comes from how the measured ones are defined. Changes within a host were good to 28%, and those over 0.1 eV had the right sign in 96% of pairs. Ten phonon energies were 37% too low, largely as they leave out the ions beyond the cell.", "light": "Missed. All 16 energies were too low, by 0.45 eV on average (17%; DD-r²SCAN's missed by 12% and HISS's by 11%) and by up to 1.3 in ZnO, though changes over 0.2 eV within a host all had the right sign. Ten widths in GaN were within 11% on average, but their order was unreliable.", "cross_sections": "Missed badly. 30 of 44 got a value. The 16 that release under three times their relaxation energy were off by a median factor of 10, and by up to 10⁵. The other 14 were off by a median factor of about 6,000, and by up to 10¹⁰ or more, nearly all too low, as were all 7 at attractive centres.", "barriers": "Missed. The cross-sections' own had a value for only 11, which missed by 0.02 eV on average, or as much as their size. Of the 16 classical barriers on the curves, 8 were under 0.1 eV, and the rest were 0.12 to 2.3 eV. So a high barrier or a small cross-section here doesn't show that the real capture is slow."}, "known_error": "A random sample, of 69 levels of 25 defects, was repeated in HSE06 in a cell about twice as large, at one k-point. In gaps over 2 eV the levels moved by 0.3% of the gap on average, the relaxation energies by 1.5% of their mean and the barriers by 5% of theirs. In narrower gaps those were 1.3%, 7% and 27%, the last mostly in a few cases. Cross-sections typically moved under twofold, but at worst by over 10⁵ (in Ge). By the later, fuller set of those repeats, about one in nine distances between the minima, and one in seven Huang–Rhys factors, moved by 10% or more. Searching 26 crossings in all coordinates changed their barriers by about 20% of their mean, and lowered 5 by over 0.1 eV. In a small cell, VASP's HSE06 repeated 172 sums of the two relaxation energies to 0.3% of their mean in the wider gaps, and to 0.5% in the narrower. In one more it ended in another electronic state, and was 55% higher. A barrier that rests on an extended curve is rough. Searching 47 defects again, with three times the random moves, found a state that was over 0.1 eV lower at 5 of their 154 stable charges (3%), all in oxides.", "definitions": "Q is the mass-weighted distance along the straight line from the higher charge's minimum (x = 0) to the lower's (x = 1). A charge's relaxation energy is its energy at the other's structure above its own minimum. Its phonon energy is from the cell's curvature along Q about that minimum, and its Huang–Rhys factor counts the phonons in its relaxation. A barrier on the curves is the least classical energy at which the two states meet, with the carrier at its band's edge. Tunnelling or a crossing off the line can make a real activation energy far lower, and a repulsive centre's field adds to it. Marcus's is (released − λ)²/4λ, for the mean relaxation energy λ, where the two are within twofold. A capture is inverted if it releases more than the final charge's relaxation energy. Light's energies are vertical ones, between the level and that band's edge. They're given where they lie in the gap and both charges keep the carrier on the defect, and don't show that it glows. A width is at half height, for a Gaussian. It takes one vibration along the line for all those in the cell, and so is narrower than they would give wherever soft and stiff ones both take part. A cross-section is for direct capture by many phonons alone, into one final structure, and is the coefficient over √(3kT/m), with the density-of-states mass. It leaves out capture through excited or hydrogen-like states, other vibrations, Auger capture and light, so a real one can be far larger. The carrier is taken to be in its band, though many oxides trap holes by themselves. A host's atom between the sites, with an empty site beside it, has sometimes just swung aside by about 1 Å, with its bonds whole. A small v is a vacancy.", "notes_with_values_in_HSE06_unless_they_name_another_method": ["Some of these results are doubtful; see the notes after them."], "band_gap_eV": {"HSE06": 3.14, "DD-r²SCAN": 3.5, "HISS": 3.68, "r²SCAN": 2.61}, "level_above_valence_band_eV": {"HSE06": 0.84, "DD-r²SCAN": 0.99, "HISS": 1.19, "r²SCAN": 0.46}, "distance_between_the_minima_u½Å": {"HSE06": 3.88, "DD-r²SCAN": 3.8, "HISS": 3.79, "r²SCAN": 4.16}, "longest_move_of_an_atom_Å": {"HSE06": 0.54, "DD-r²SCAN": 0.53, "HISS": 0.53, "r²SCAN": 0.59}, "part_of_each_relaxation_energy_from_ions_beyond_the_cell_eV": 0.09, "states": [{"charge": 1, "net_spin_μB": 2, "structure_in_HSE06": "One Rh lies between the sites, with 4 C at 1.85 to 2.20 Å and 6 Si at 2.18 to 2.59 Å. Of the host's other atoms, these have drawn apart: C–Si from 1.89 to 2.58 Å.", "relaxation_energy_eV": {"HSE06": 0.47, "DD-r²SCAN": 0.48, "HISS": 0.55, "r²SCAN": 0.37}, "phonon_energy_meV": {"HSE06": 22, "DD-r²SCAN": 21, "HISS": 22, "r²SCAN": 23}, "Huang_Rhys_factor": {"HSE06": 18.0, "DD-r²SCAN": 19.0, "HISS": 22.0, "r²SCAN": 13.0}}, {"charge": 0, "net_spin_μB": 1, "structure_in_HSE06": "One Rh lies between the sites, with 4 C at 1.96 to 2.21 Å and 6 Si at 2.14 to 2.57 Å. Of the host's other atoms, these have drawn apart: C–Si from 1.89 to 2.66 Å.", "relaxation_energy_eV": {"HSE06": 0.67, "DD-r²SCAN": 0.74, "HISS": 0.76, "r²SCAN": 0.6}, "phonon_energy_meV": {"HSE06": 41, "DD-r²SCAN": 41, "HISS": 42, "r²SCAN": 41}, "Huang_Rhys_factor": {"HSE06": 15.0, "DD-r²SCAN": 17.0, "HISS": 17.0, "r²SCAN": 13.0}}], "electron_capture": {"reaction": "Rh_i(+1) + e⁻ → Rh_i(0)", "centre": "attractive", "energy_released_eV": {"HSE06": 2.3, "DD-r²SCAN": 2.52, "HISS": 2.49, "r²SCAN": 2.15}, "barrier_on_the_curves_eV": {"HSE06": "not found, as the level stops moving", "DD-r²SCAN": "not found, as the level stops moving", "HISS": "not found, as the level stops moving", "r²SCAN": "not found, as the level stops moving"}, "Marcus's_barrier_eV": {"HSE06": 1.31, "DD-r²SCAN": 1.48, "HISS": 1.28, "r²SCAN": 1.41}, "emitted_light_eV": {"HSE06": 1.63, "DD-r²SCAN": 1.78, "HISS": 1.73, "r²SCAN": 1.54}, "absorbed_light_that_frees_the_carrier_eV": {"HSE06": 2.77, "DD-r²SCAN": 3.0, "HISS": 3.05, "r²SCAN": 2.52}, "no_cross_section": "The curves give none."}, "hole_capture": {"reaction": "Rh_i(0) + h⁺ → Rh_i(+1)", "centre": "neutral", "energy_released_eV": {"HSE06": 0.84, "DD-r²SCAN": 0.99, "HISS": 1.19, "r²SCAN": 0.46}, "barrier_rests_on_an_extended_curve_in": "HSE06, DD-r²SCAN, HISS and r²SCAN", "barrier_on_the_curves_eV": {"DD-r²SCAN": "0.2 to 0.4, by where the extension begins", "r²SCAN": 0.0}, "Marcus's_barrier_eV": {"HSE06": 0.03, "DD-r²SCAN": 0.06, "HISS": 0.11, "r²SCAN": 0.0}, "emitted_light_eV": {"HSE06": 0.37, "DD-r²SCAN": 0.5, "HISS": 0.63, "r²SCAN": 0.08}, "its_width_at_0_K_eV": {"HISS": 0.31}, "absorbed_light_that_frees_the_carrier_eV": {"HSE06": 1.51, "DD-r²SCAN": 1.73, "HISS": 1.95, "r²SCAN": 1.06}, "doubts_on_the_cross_section": "In HSE06 the curves cross close to the minimum at which the coupling was taken, where a coupling that is linear in the move vanishes, so the cross-section may be off tenfold or more, mostly by being too small. The coupling was taken at a minimum beyond the stretch over which the curves follow one orbital, so it may be another orbital's.", "direct_multiphonon_cross_section_at_300_K_cm²": {"HSE06": 4.9e-18, "HISS": 1.9e-19}, "its_range_among_the_hybrids_in_decades": 1.4, "in_HSE06": {"coupling_eV_per_u½Å": 0.0086, "coupling_taken_at": "Rh_i(0)", "Sommerfeld_factor_at_300_K": 1.0, "coefficient_at_300_K_cm³_per_s": 4.5e-11, "cross_section_cm²": {"150 K": 4.6e-18, "450 K": 6e-18}, "its_activation_energy_near_300_K_eV": 0.01}}, "agreement_between_methods": {"the_level_lies": {"in the gap's lower half": "HSE06, DD-r²SCAN, HISS and r²SCAN"}, "the_electron's_capture_is": {"inverted": "HSE06, DD-r²SCAN, HISS and r²SCAN"}, "the_hole's_capture_is": {"inverted": "HSE06, DD-r²SCAN, HISS and r²SCAN"}, "range_of_λ_among_the_hybrids_as_percent_of_its_mean": 14}, "atoms_in_HSE06": {"orbital_that_takes_the_carrier": "By Löwdin's projections at x = 0.4 and one k-point, which can make like atoms differ, it has 32% on Rh1 (mostly d), 29% on C1 (mostly p) and 6% on C3 (mostly p), and 4% on the half of the atoms that is furthest from the defect.", "bonds_and_near_distances_that_change_most_Å_from_+1_to_0": ["C1–Si1 2.577 → 1.935", "C1–Si2 2.118 → 2.660", "Si5–Rh1 2.595 → 2.372", "Si3–C1 2.115 → 1.954", "C4–Rh1 2.199 → 2.051", "Si4–Rh1 2.504 → 2.386"], "columns": "atom | place at x = 0, in Å from the defect's middle | move to x = 1, in Å | moments at x = 0 and 1, in μB | Bader charges likewise", "nearest_atoms": ["Rh1 | 0.00 0.00 0.00 | 0.23 -0.04 0.14 | 0.65 0.27 | -0.77 -0.90", "C1 | -1.39 -0.80 0.92 | -0.23 0.22 -0.44 | 0.60 0.31 | -1.69 -2.16", "C2 | 0.43 0.25 -2.07 | -0.09 -0.01 0.03 | 0.02 0.02 | -2.69 -2.70", "Si1 | -1.24 -0.71 -1.65 | -0.08 -0.01 0.23 | 0.02 0.02 | 2.73 2.82", "C3 | 0.39 2.08 0.61 | -0.05 0.02 -0.03 | 0.04 0.03 | -2.69 -2.69", "C4 | 2.00 -0.69 0.61 | 0.11 -0.02 0.00 | 0.04 0.02 | -2.69 -2.64", "Si2 | 0.47 -1.73 1.34 | 0.13 -0.04 0.01 | 0.05 0.03 | 2.77 2.67", "Si3 | -1.27 1.27 1.34 | -0.04 -0.09 -0.06 | 0.05 0.03 | 2.77 2.80", "Si4 | 1.97 -0.71 -1.37 | -0.03 0.00 0.00 | 0.01 0.01 | 2.83 2.81", "Si5 | 1.96 1.13 1.27 | -0.01 0.00 0.00 | 0.01 0.01 | 2.83 2.79"]}, "curves_in_HSE06": {"columns": "x | Q in u½Å | the cell's energy in eV above its own minimum, of Rh_i(+1) | of Rh_i(0). Brackets mark a point that the curve leaves out, as one charge's electrons are changing their state there or before it, and a dash one that wasn't obtained.", "points": ["-1.20 | -4.65 | 3.218 | –", "-0.82 | -3.20 | 1.332 | (1.601)", "-0.59 | -2.29 | 0.606 | 0.909", "-0.52 | -2.03 | 0.444 | 0.790", "0.00 | 0.00 | 0.000 | 0.583", "0.20 | 0.78 | 0.025 | 0.572", "0.40 | 1.55 | 0.071 | 0.470", "0.60 | 2.33 | 0.125 | 0.287", "0.80 | 3.10 | 0.212 | 0.094", "1.00 | 3.88 | (0.381) | 0.000", "1.26 | 4.89 | (0.746) | 0.265", "1.38 | 5.35 | – | 0.629", "1.54 | 5.96 | – | 1.438", "1.69 | 6.54 | – | 2.643"]}, "host_crystal": {"primitive_cell_Å": ["3.0779 0.0000 0.0000", "-1.5390 2.6655 0.0000", "0.0000 0.0000 10.0772"], "supercell_matrix": [[0, 4, 0], [2, -1, -1], [-5, -2, 0]], "nearest_image_Å": 12.3, "means_over_directions_in_r²SCAN": {"optical_permittivity": 6.64, "static_permittivity": 10.0, "mean_longitudinal_optical_phonon_meV": 121}, "masses_of_one_band_and_valley_in_HSE06": {"electron": {"density_of_states": 0.35, "harmonic_mean": 0.34}, "hole": {"density_of_states": 1.6, "harmonic_mean": 0.68}}}, "notes_on_the_results": {"notes_with_values_in_HSE06_unless_they_name_another_method": ["This Rh_i(+1) lies 0.48 eV above the lowest that was found at that charge, and so is metastable. The level between the two charges' lowest states is at 1.32 eV from the valence band's edge.", "At the other charge's structure Rh_i(+1) has a lower electronic state than the one whose values are given: by 0.36 eV in r²SCAN (net spin 0 μB).", "In HSE06, DD-r²SCAN, HISS and r²SCAN the level stops moving along the line before it reaches the conduction band. An excited state, which an extended curve may follow, or other motions could still take it there, so this doesn't show that electrons are captured slowly.", "In HSE06, DD-r²SCAN and r²SCAN the carrier changes its orbital on the defect between the minima. The curves keep to one orbital, so barriers beyond that change are less sure.", "In DD-r²SCAN the range of the hole's barrier includes an extension from a point at which two orbitals seem to mix, which tends to be too high."]}, "run_times": ["HSE06 relaxation and search for lower electronic states in our DFT code, 4 runs (161 atoms): 23 to 43 s each on one H100.", "HSE06 in our DFT code: both charges' relaxations, the points of both curves, and the searches for lower electronic states (161 atoms): 241 s on one H100.", "HSE06 relaxation of the perfect supercell, and band edges in the primitive cell, in our DFT code (160 atoms): 12 s on one H200.", "HSE06 electron–phonon couplings with the band edges in our DFT code (161 atoms): 90 s on one H100.", "DD-r²SCAN in our DFT code: both charges' relaxations, the points of both curves, and the searches for lower electronic states (161 atoms): 326 s on one H100.", "DD-r²SCAN relaxation of the perfect supercell, and band edges in the primitive cell, in our DFT code (160 atoms): 13 s on one H200.", "HISS in our DFT code: both charges' relaxations, the points of both curves, and the searches for lower electronic states (161 atoms): 303 s on one H100.", "HISS relaxation of the perfect supercell, and band edges in the primitive cell, in our DFT code (160 atoms): 33 s on one H200.", "r²SCAN in our DFT code: both charges' relaxations, the points of both curves, and the searches for lower electronic states (161 atoms): 1,301 s on 32 vCPUs (AMD EPYC 9755).", "r²SCAN relaxation of the perfect supercell, and band edges in the primitive cell, in our DFT code (160 atoms): 23 s on 32 vCPUs (AMD EPYC)."]}